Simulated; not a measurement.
{"formula": "TiPtGe", "space_group": "F-43m", "property": "point defect", "of": {"defect": "interstitial H"}, "method": {"name": "HSE06 supercell at one k-point, with the atoms held where r²SCAN left them after a search in PBEsol, and corrected for its size", "program": "VASP 6.6.1, with our DFT code for the band gap and the permittivities, and pydefect 0.10.1 for the correction", "known_error": "Hydrogen's levels were 0.09 eV from measured ones on average in eight semiconductors."}, "notes": ["Charges from +1 to −1 were calculated, in a supercell of 48 atoms whose images lie 10.3 Å apart. There, at one mean-value k-point, away from Γ, VASP relaxed eleven defect structures with PBEsol, and then, with r²SCAN, the best at each charge that the defect held. A relaxation stops, often at its first step in the second functional, once it is predicted to gain under 4 meV more in the first or 8 meV in the second, and that gain is counted. One that runs out of steps may have up to 50 meV left. The size correction (after Kumagai and Oba) uses a static permittivity of 22.", "Only its likeliest places were calculated, so a lower one may have been missed. Only the nearest neighbours are listed, so longer bonds may be left out.", "The remaining notes are on the crystal's structure and ground state.", "In an intermetallic compound, boride, carbide or silicide of a transition metal, the gap in r²SCAN can be too wide as well as too narrow.", "With spin–orbit coupling a gap in r²SCAN is usually too narrow, so it needn't be nearer the real one than the gap without."], "values": {"host_band_gap_eV": 1.63, "stable_charges": [1, -1], "transition_levels": [{"charges": "+1/-1", "above_valence_band_eV": 0.97, "below_conduction_band_eV": 0.66}]}, "structure": {"cell": {"a": 5.948}, "sites": [["Ti", "4a", 0, 0, 0], ["Pt", "4c", 0.25, 0.25, 0.25], ["Ge", "4b", 0.5, 0.5, 0.5]], "relaxed_in": "r²SCAN", "starting_structure": "a calculated one from the Materials Project"}, "ground_state": {"method": "r²SCAN", "program": "our DFT code", "energy_above_hull_meV_per_atom": 0, "magnetic_order": "none"}, "notes_on_the_results": {"notes": ["VASP then ran HSE06 on three of the defect's structures and on the perfect cell, with the atoms held. Those are the states that were stable in r²SCAN or might become so, and the hybrid hasn't tested any other charge. The valence-band top is the perfect cell's highest level, moved by r²SCAN's step from its k-point to the true top, and the gap of 1.6 eV is HSE06's by our DFT code. These values leave out spin–orbit coupling, which narrows the ground state's gap by 0.13 eV.", "As the Fermi level rises through the gap, the defect's charge goes from +1 to −1. (+1/−1) lies 0.97 eV above the valence-band top and 0.66 eV below the conduction-band bottom. It takes more than one electron at once (negative U), and there the charge 0 lies 0.44 eV higher.", "Counting from the valence-band top, the study from r²SCAN's energies, in the same gap, has (+1/−1) at 0.97 eV.", "At a charge of +1, it has 1 Pt at 1.66 Å. At a charge of −1, it has 1 Ti at 1.80 Å."]}, "run_times": {"this_property": ["Our DFT code, r²SCAN single point (3 atoms, 6×6×6 k-mesh): 4 s on 4 vCPUs (AMD EPYC).", "Our DFT code, HSE06 single point with band energies (3 atoms, 7×7×7 k-mesh, bands at 3 k-points): 24 s on 16 vCPUs (AMD EPYC).", "Our DFT code, r²SCAN single point with band energies (3 atoms, 7×7×7 k-mesh, bands at 4 k-points): 6 s on 4 vCPUs (AMD EPYC).", "Our DFT code, r²SCAN DFPT Γ-point phonons, permittivity and Born charges with their ground state (3 atoms, 7×7×7 k-mesh, further k-points of its own for the field's response): 13 s on 4 vCPUs (AMD EPYC).", "pydefect, finite-size charge corrections, 13 runs: 2 to 3 s each on 4 vCPUs (Intel Xeon), summing to 27 s.", "Its runs, timed or not, include those on the perfect crystal, and the semilocal search for the defect's structures."]}}